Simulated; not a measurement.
{"formula": "C10H8FNO4", "space_group": "P-1", "property": "effective masses", "method": {"name": "r²SCAN+rVV10 without spin–orbit coupling or phonons, as the bare bands' conductivity masses, averaged over each edge's carriers at 300 K", "program": "The DFT code and BoltzTraP2 26.3.1"}, "notes": ["A carrier's mass is the harmonic mean over directions.", "The distance to the next band is the least at one k-point, among the states within 0.1 eV of the edge.", "Coordinates of k are in the reciprocal axes of the conventional cell."], "caution": "The crystal's structure or ground state is in some doubt; see the notes after the results.", "values": {"electron_mass_mₑ": 8.5, "electron_masses_by_direction_mₑ": {"at 3° from [01−1]": 3.9, "at 16° from [1−1−1]": 14, "at 14° from a": 40}, "electron_density_of_states_mass_mₑ": 8.0, "effective_density_of_conduction_states_at_300_K_per_cm3": 5.7e+20, "conduction_bottom_at": "zone-boundary point k = (0.5, 0, 0)", "distance_to_the_next_conduction_band_eV": 0.02, "hole_mass_mₑ": 5.1, "hole_masses_by_direction_mₑ": {"at 8° from [01−1]": 2.8, "at 5° from [1−1−1]": 5.7, "at 15° from a": 19}, "hole_density_of_states_mass_mₑ": 5.8, "effective_density_of_valence_states_at_300_K_per_cm3": 3.5e+20, "valence_top_at": "zone-boundary point k = (0.5, 0, 0.5)", "distance_to_the_next_valence_band_eV": 0.17}, "structure": {"cell": {"a": 6.666, "b": 8.086, "c": 9.092, "alpha": 84.48, "beta": 84.21, "gamma": 67.11}, "sites": [["C", "2i", 0.0268, 0.1868, 0.069], ["C", "2i", 0.0345, 0.5899, 0.1895], ["C", "2i", 0.0414, 0.0676, 0.199], ["C", "2i", 0.1721, 0.3248, 0.8647], ["C", "2i", 0.1765, 0.7265, 0.9916], ["C", "2i", 0.2056, 0.4633, 0.645], ["C", "2i", 0.1993, 0.0084, 0.296], ["C", "2i", 0.2082, 0.2142, 0.991], ["C", "2i", 0.2156, 0.6131, 0.119], ["C", "2i", 0.3788, 0.0692, 0.3111], ["H", "2i", 0.089, 0.9817, 0.7782], ["H", "2i", 0.2374, 0.5843, 0.6129], ["H", "2i", 0.2519, 0.3701, 0.5566], ["H", "2i", 0.3707, 0.147, 0.0282], ["H", "2i", 0.377, 0.5521, 0.1597], ["H", "2i", 0.3499, 0.1966, 0.2485], ["H", "2i", 0.3845, 0.0894, 0.427], ["H", "2i", 0.4609, 0.0286, 0.7247], ["O", "2i", 0.0274, 0.8262, 0.4183], ["O", "2i", 0.0242, 0.4877, 0.3136], ["O", "2i", 0.3189, 0.3733, 0.7742], ["O", "2i", 0.3374, 0.8044, 0.4898], ["N", "2i", 0.1851, 0.8722, 0.4076], ["F", "2i", 0.3491, 0.7554, 0.921]], "relaxed_in": "r²SCAN+rVV10", "starting_structure": "a measured one from the Crystallography Open Database"}, "ground_state": {"method": "r²SCAN+rVV10", "program": "dft", "energy_above_hull_meV_per_atom": 433, "magnetic_order": "none"}, "notes_on_the_results": {"notes": ["The remaining notes are on the crystal's structure and ground state.", "Its volume ends 8% smaller than in the measured structure from which it began. The calculation leaves out thermal and zero-point expansion.", "In our tests on crystals of molecules, so narrow a gap in r²SCAN+rVV10 was typically 25 to 40% narrower than HSE06's, which may itself be too narrow."], "on_the_method": {"known_error": "We have no test on crystals of molecules or on bands as narrow as its electrons' and holes', whose masses depend strongly on the functional, and whose real carriers often hop as small polarons."}}, "run_times": {"this_property": ["r²SCAN+rVV10 single point with band energies, 5 runs (48 atoms, 24 k-points): from 16 s (bands at 71 k-points) to 63 s (bands at 320 k-points) on 16 vCPUs, summing to 2.5 min.", "BoltzTraP2, band interpolation and Boltzmann transport (48 atoms, 4 bands, 578 irreducible k-points): 5 s on 4 vCPUs (Intel Xeon).", "Together these used 41 vCPU-minutes."]}}